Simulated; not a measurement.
{"formula": "RbLiMnTe2", "space_group": "I-4m2", "property": "orbital make-up of the electronic states", "method": {"name": "r²SCAN+rVV10, with Löwdin's projections of the states", "program": "our DFT code", "known_error": "In our tests on 61 crystals, our DFT code and VASP agreed within 0.05 eV on a centre and 1 point on a share nine times in ten, but another choice of orbitals often changes a share by 10 to 60% of itself, and typically moves a centre by 0.1 eV, or by 0.3 for an early metal's d and 0.7 for a metal's p."}, "notes": ["Our DFT code projects the states on free atoms' orbitals, made orthogonal by Löwdin's method, and our own script averages over energy, so counts and shares are approximate.", "A shell's centre is the mean energy of the middle 80% of its filled states, over all its element's atoms, and its marks are the means around their 10% and 90% points. Its count includes its share of the bonds, so a formally empty shell has one too.", "Energies are from the valence-band top, and states are counted down to −12 eV, or −17 for Rb 4p, Te 5s and Te 5p. A shell may have gaps between its marks, so its centre is a mean and needn't be a level. Weight in a distant band can pull a mark far out, and the centre too.", "The shares of the highest filled and the lowest empty state are means over any states that are degenerate with them. Those within 0.3 eV can differ, since a flatter band nearby can outweigh that state.", "The rest of the states lies in shells that aren't named, such as most elements' outer s, or in no orbital, as between the atoms. Most metals' empty p shells aren't projected on, so their neighbours' counts and shares take in part of that weight.", "These states are calculated without spin–orbit coupling, which would split Rb 4p and Te 5p.", "The remaining notes are on the crystal's structure and ground state.", "Without a U, the gap in r²SCAN+rVV10 of a compound with moments on an open d shell can be several times too narrow.", "r²SCAN+rVV10 can choose the wrong magnetic order, or give one to a crystal that really has none."], "structure": {"cell": {"a": 4.481, "c": 14.982}, "sites": [["Rb", "2a", 0, 0, 0], ["Li", "2c", 0, 0.5, 0.25], ["Mn", "2d", 0, 0.5, 0.75], ["Te", "4e", 0, 0, 0.3563]], "relaxed_in": "r²SCAN+rVV10", "starting_structure": "a calculated one, made by putting other elements into a structure from the Materials Project or the Crystallography Open Database and relaxing it with the learned potential PET-OMat"}, "values": {"filled_shells": {"Rb 4p": {"electrons_per_atom": 6.0, "centre_eV": -11.28, "lower_mark_eV": -11.4, "upper_mark_eV": -11.0}, "Mn 3d": {"electrons_per_atom": 5.4, "centre_eV": -2.86, "lower_mark_eV": -3.5, "upper_mark_eV": -1.0}, "Te 5s": {"electrons_per_atom": 1.8, "centre_eV": -10.32, "lower_mark_eV": -10.9, "upper_mark_eV": -9.1}, "Te 5p": {"electrons_per_atom": 5.1, "centre_eV": -1.85, "lower_mark_eV": -3.5, "upper_mark_eV": -0.6}}, "shares_within_0.3_eV_of_the_valence_band_top_percent": {"Te 5p": 81, "Mn 3d": 16, "the rest": 3}, "shares_within_0.3_eV_of_the_conduction_band_bottom_percent": {"Mn 3d": 67, "Te 5p": 4, "Te 5s": 1, "the rest": 27}, "shares_of_the_highest_filled_state_percent": {"Te 5p": 86, "Mn 3d": 11, "the rest": 2}, "shares_of_the_lowest_empty_state_percent": {"Mn 3d": 67, "Te 5p": 2, "Te 5s": 1, "the rest": 30}}, "ground_state": {"method": "r²SCAN+rVV10", "program": "our DFT code", "energy_above_hull_meV_per_atom": 0, "magnetic_order": "antiferromagnetic"}, "notes_on_the_results": {"notes": ["The highest energy at which Rb 4p holds most of the states is −11.11 eV, and the next band begins 0.15 eV above that."]}, "run_times": {"this_property": ["Our DFT code, r²SCAN+rVV10 single point with density of states (10 atoms, 100 k-points, 900-point k-mesh for the density of states, spin-polarised): 99 s on 16 vCPUs (Intel Xeon)."]}}